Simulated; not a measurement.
{"formula": "PaCl4", "space_group": "I4_1/amd", "property": "surface energy and band edges", "of": {"face": "(1 1 2)", "termination": "Cl, with Cl at 0.96 Å and Pa at 1.47 Å beneath it as cut"}, "method": {"name": "r²SCAN+rVV10 on a slab", "program": "dft", "known_error": "Magnets with a gap are untested, and on ten faces of other crystals ionisation energies were on average 0.8 eV too low in r²SCAN and 0.4 eV off in HSE06, and up to 1.7 and 1.1 too low."}, "notes": ["The slab was started in the crystal's magnetic order, and no other was tried at the face.", "Its f electrons can settle in other orbitals than the crystal's, which isn't checked directly. In our tests that moved a metal's surface energy by about 0.1 J/m², and made an oxide's far too high.", "The moments are sizes, for each element's outermost atoms, however deep those lie. Each is within a sphere whose radius is about 0.4 of its atom's shortest bond, so a change in that bond at the face changes the value by that alone.", "The cut breaks 4.8 Pa–Cl (2.90 Å) bonds per nm², for the two new faces together.", "The slab's atoms weren't shaken in DFT, so any distortion that orders the orbitals at the face may have been missed. In our tests with a U on six faces whose ions have a choice of orbitals, shaking lowered two surface energies, by 12 and 23%.", "The slab is bare and stoichiometric. A learned potential (PET-OMat) chose its cut and starting positions, from which r²SCAN+rVV10 relaxed it, with its middle held. A reconstruction may have been missed.", "The remaining notes are on the crystal's structure and ground state.", "Few compounds of Pa have been made, so a missing competing phase is likelier than usual.", "A partly filled 5f shell has several states in r²SCAN, and a calculation can end in one that is up to 0.1 eV per atom above the lowest, with another gap and another ranking of the magnetic orders.", "r²SCAN puts the filled 5f levels of protactinium too high and the empty ones too low, so the real gap may be much wider than r²SCAN's, as it was by 1.5 to 2 eV in our tests of three dioxides.", "With spin–orbit coupling a gap in r²SCAN+rVV10 is usually too narrow, so it needn't be nearer the real one than the gap without.", "r²SCAN+rVV10 can choose the wrong magnetic order, or give one to a crystal that really has none."], "caution": "Some of these results are doubtful; see the notes after them.", "values": {"surface_energy_J_per_m2": 0.22, "ionisation_energy_eV": 5.75, "electron_affinity_eV": 4.9, "gap_at_face_eV": 0.86, "tensile_surface_stress_averaged_over_directions_N_per_m": 0.3, "outer_atoms_move_out_from_slab_middle_A": {"Cl": -0.01}, "moment_within_spheres_of_topmost_atoms_μB": {"Pa": 0.89}, "their_moment_within_spheres_in_the_crystal_μB": {"Pa": 0.92}}, "structure": {"origin_choice": 2, "cell": {"a": 8.384, "c": 7.481}, "sites": [["Pa", "4a", 0, 0.75, 0.125], ["Cl", "16h", 0, 0.0619, 0.2009]], "relaxed_in": "r²SCAN+rVV10", "starting_structure": "a measured one from the Crystallography Open Database", "slab": {"atoms": 60, "thickness_A": 19.0, "surface_cell": {"a": 7.01, "b": 11.86, "gamma": 90.0}}}, "ground_state": {"method": "r²SCAN+rVV10", "program": "dft", "energy_above_hull_meV_per_atom": 0, "magnetic_order": "antiferromagnetic"}, "notes_on_the_results": {"notes": ["Those differ slightly, which adds to the error of any difference between the runs, and can by itself fail a check.", "A calculation of the band edges in HSE06 failed.", "The values leave out spin–orbit coupling, which takes the crystal's gap from 0.86 to 0.72 eV, and can move both band edges.", "The remaining notes are on the crystal's structure and ground state.", "The ground state's moments on protactinium are the spins alone, without the orbital moments that spin–orbit coupling brings. The real moments on protactinium, and their order, may be quite different, or they may vanish."]}, "run_times": {"this_property": ["The learned potential PET-OMat, first guess at the structure, which DFT may not use (10 atoms): 7 s on 4 vCPUs (Intel Xeon).", "The learned potential PET-OMat, screening and relaxations of candidate slabs, 3 runs (at most 96 atoms): from 44 s (1 face) to 6.3 min (13 faces) on 16 vCPUs (AMD EPYC), summing to 8.2 min.", "r²SCAN+rVV10 relaxation in a fixed cell, 5 runs (spin-polarised, cell with vacuum): from 33 s (20 atoms, 16 k-points, 5 steps) to 2.9 min (60 atoms, 8 k-points, 6 steps) on 16 vCPUs (AMD EPYC), summing to 8.1 min.", "r²SCAN+rVV10 single point, 8 runs (spin-polarised): from 21 s (20 atoms, 9 k-points, cell with vacuum) to 1.9 min (60 atoms, 12 k-points, cell with vacuum) on 16 vCPUs, summing to 8.1 min.", "r²SCAN+rVV10 single point, 2 runs (10 atoms, spin-polarised): 31 s (112 k-points) and 39 s (144 k-points) on 4 vCPUs (AMD EPYC).", "r²SCAN+rVV10 single point with band energies, 3 runs (spin-polarised, cell with vacuum): from 78 s (30 atoms, 16 k-points, bands at 13 k-points) to 3.1 min (60 atoms, 12 k-points, bands at 14 k-points) on 16 vCPUs, summing to 7.1 min.", "r²SCAN+rVV10 single point with band energies, 2 runs (10 atoms, bands at 1 k-point, spin-polarised): 11 s (3×3×3 k-mesh) and 15 s (4×4×4 k-mesh) on 4 vCPUs (AMD EPYC).", "HSE06 single point with band energies, 2 runs (10 atoms, 3×3×3 k-mesh, bands at 2 k-points, spin-polarised): 62 to 68 s each on 16 vCPUs (AMD EPYC).", "PBEsol+U single point, 2 runs (10 atoms, 2×2×2 k-mesh, spin-polarised): 7 to 9 s each on 4 vCPUs (AMD EPYC).", "PBEsol+U search for the lowest filling of the orbitals (10 atoms, 2×2×2 k-mesh, spin-polarised, light settings): 16 s on 4 vCPUs (AMD EPYC).", "HSE06 single point, with its SCF unconverged, 3 runs (6 k-points, spin-polarised, cell with vacuum): from 3.8 min (30 atoms) to 9.7 min (40 atoms) on 16 vCPUs (AMD EPYC), summing to 20 min.", "HSE06 single point, unfinished (40 atoms, 6 k-points, spin-polarised, cell with vacuum): 5.0 h on 16 vCPUs (AMD EPYC).", "HSE06 single point (20 atoms, 9 k-points, spin-polarised, cell with vacuum): 18 min on 16 vCPUs (AMD EPYC).", "r²SCAN+rVV10 relaxation in a fixed cell (30 atoms, 9 k-points, spin-polarised, cell with vacuum, 5 steps): 11 min on 16 vCPUs (AMD EPYC).", "r²SCAN+rVV10 single point, 2 runs (30 atoms, spin-polarised, cell with vacuum): 5.6 min (6 k-points) and 8.4 min (16 k-points) on 16 vCPUs (AMD EPYC).", "Together these used 106 vCPU-hours.", "These runs were for 3 cuts of its faces together."]}}